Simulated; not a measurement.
{"formula": "Ba5P4", "space_group": "Cmce", "property": "Seebeck coefficient against doping and temperature", "of": {"carriers": "holes"}, "method": {"name": "Boltzmann equation at a constant relaxation time, on HSE06's bands with spin–orbit coupling, as our own script fitted them to its levels and r²SCAN's", "program": "The DFT code and BoltzTraP2 26.3.1", "known_error": "In our only tests with gaps over 1 eV in r²SCAN, on three oxides and TiCoSb, whose gaps reach 2.2 eV, it fell short of all 14 measured coefficients, typically by a third. Our checks add no k-points between the lines that a note describes, so a value can occasionally be off by several times what they show, above all where many bands cross near an edge, as in a supercell."}, "notes": ["Each mass is that of one parabolic band with as many holes and the same conductivity or Seebeck coefficient.", "While one sign of carrier conducts, the coefficient depends on how the relaxation time changes with energy, and not on its length. The second set of values has scattering in proportion to the density of states, which in doped crystals missed measurements by more, nearly always falling short, and sometimes had the wrong sign.", "Doping only moves the Fermi level in the static crystal's bands, which is crude at 10²¹ per cm³. Phonon drag and polarons are left out, and whether the crystal can be so doped or so heated isn't calculated.", "The remaining notes are on the crystal's structure and ground state.", "The gap in r²SCAN+rVV10 is typically 20 to 30% too narrow, by our tests."], "caution": "Some of these results are doubtful; see the notes after them.", "structure": {"cell": {"a": 16.526, "b": 8.346, "c": 8.429}, "sites": [["Ba", "4a", 0, 0, 0], ["Ba", "16g", 0.1471, 0.1686, 0.3359], ["P", "8d", 0.1975, 0, 0], ["P", "8f", 0, 0.0977, 0.5961]], "relaxed_in": "r²SCAN+rVV10", "starting_structure": "a calculated one from the Materials Project"}, "values": {"net_doping_per_cm3": [1e+18, 1e+19, 1e+20, 1e+21], "seebeck_coefficient_microvolt_per_K": {"300 K": [497, 302, 132, 52], "600 K": [604, 406, 220, 80], "900 K": [665, 468, 275, 106]}, "seebeck_coefficient_with_scattering_by_density_of_states_microvolt_per_K": {"300 K": [433, 239, 80, -8], "600 K": [530, 334, 148, 6], "900 K": [590, 392, 199, 32]}, "seebeck_coefficient_by_axis_microvolt_per_K": {"a": {"300 K": [null, null, 68, null], "600 K": [null, null, null, null], "900 K": [null, null, null, null]}, "b": {"300 K": [495, 301, 131, 65], "600 K": [609, 412, 228, 93], "900 K": [675, 479, 286, 117]}, "c": {"300 K": [502, 307, 136, 42], "600 K": [603, 406, 217, 67], "900 K": [658, 461, 267, 92]}}, "conductivity_over_relaxation_time_1e18_per_ohm_m_s": {"300 K": [0.035, 0.35, 3.2, 22], "600 K": [0.029, 0.29, 2.7, 19], "900 K": [0.022, 0.22, 2.1, 15]}, "conductivity_over_relaxation_time_by_axis_1e18_per_ohm_m_s": {"a": {"300 K": [null, null, 0.36, null], "600 K": [null, null, null, null], "900 K": [null, null, null, null]}, "b": {"300 K": [0.035, 0.35, 3.1, 25], "600 K": [0.029, 0.29, 2.7, 21], "900 K": [0.023, 0.23, 2.2, 17]}, "c": {"300 K": [0.065, 0.65, 6.0, 40], "600 K": [0.054, 0.54, 5.1, 34], "900 K": [0.042, 0.41, 3.9, 27]}}, "undoped_seebeck_coefficient_microvolt_per_K": {"900 K": 397}, "undoped_seebeck_coefficient_with_scattering_by_density_of_states_microvolt_per_K": {"900 K": 761}, "undoped_seebeck_coefficient_by_axis_microvolt_per_K": {"a": {"900 K": null}, "b": {"900 K": 258}, "c": {"900 K": 513}}, "undoped_conductivity_over_relaxation_time_1e18_per_ohm_m_s": {"900 K": 0.001}, "undoped_conductivity_over_relaxation_time_by_axis_1e18_per_ohm_m_s": {"a": {"900 K": null}, "b": {"900 K": 0.0012}, "c": {"900 K": 0.0018}}, "undoped_carriers_of_each_sign_per_cm3": {"900 K": 3.4e+16}, "fermi_level_below_the_valence_band_top_eV": {"300 K": [-0.08, -0.02, 0.06, 0.24], "600 K": [-0.23, -0.11, 0.02, 0.22], "900 K": [-0.41, -0.23, -0.05, 0.19]}, "conductivity_mass_in_electron_masses": {"300 K": [0.8, 0.8, 0.89, 1.3], "600 K": [0.98, 0.99, 1.0, 1.5], "900 K": [1.3, 1.3, 1.3, 1.8]}, "seebeck_mass_in_electron_masses": {"300 K": [1.0, 1.0, 1.1, 1.8], "600 K": [1.2, 1.2, 1.2, 1.4], "900 K": [1.3, 1.3, 1.3, 1.3]}, "highest_power_factor_over_relaxation_time_1e10_W_per_m_K2_s": {"300 K": 6.4, "600 K": 15, "900 K": 22}, "doping_at_that_power_factor_per_cm3": {"300 K": 8e+20, "600 K": 4e+20, "900 K": 4e+20}, "seebeck_coefficient_at_that_power_factor_microvolt_per_K": {"300 K": 59, "600 K": 136, "900 K": 170}, "with_a_coefficient_of_at_least_100_microvolt_per_K": {"highest_power_factor_over_relaxation_time_1e10_W_per_m_K2_s": {"300 K": 5.5}, "doping_at_that_power_factor_per_cm3": {"300 K": 9e+19}, "seebeck_coefficient_at_that_power_factor_microvolt_per_K": {"300 K": 139}}, "gap_of_these_bands_eV": 1.52}, "ground_state": {"method": "r²SCAN+rVV10", "program": "dft", "energy_above_hull_meV_per_atom": 0, "magnetic_order": "none"}, "notes_on_the_results": {"notes": ["The bands are r²SCAN's, corrected by a fit to HSE06's own levels at 34 k-points. Near the edges the fit misses a point that is left out of it by about 4 meV, on average.", "The bands have a gap of 1.52 eV, against a gap of 1.14 eV in r²SCAN with spin–orbit coupling.", "Within 0.3 eV of their top, the valence bands have maxima at Γ (one valley) and at the zone-boundary point k = (0.5, 0.5, 0.5) (one valley, shared by 2 bands, 0.21 eV lower). Here k is in the reciprocal axes of the conventional cell. Valleys with a barrier of under 15 meV between them count as one. Where two bands cross, the interpolation can make the crossing look like a valley.", "The sums count the calculated bands' states within 1.2 eV of the band edges, with BoltzTraP2's limit on the Fermi function's argument (fd._FD_XMAX) set to 60. For the second set, our script finds the mean squared velocity at each energy in bins of 0.005 meV, on up to eight randomly shifted k-meshes.", "BoltzTraP2 interpolated the bands from 611 k-points that symmetry leaves distinct, and misses further points near the edges by about 2 meV. The crystal's lattice planes lie up to 8.4 Å apart, so each k-point near a band edge was put on a line of 12 across the zone, at right angles to those planes. As a check, the sums were repeated with lines of half as many, and with a Fourier series that is smoother from one line to the next, each time with other random shifts. That changes the given tables of Seebeck coefficients and conductivities by 5% or less, with a coefficient's size taken as at least 86 μV/K and at most 500. Any that it changes by over 5%, or doesn't give, is null, as is an axis's coefficient wherever its conductivity is. So is any mass or power factor that rests on one, or itself changes by over 10%, or whose best doping isn't settled.", "The undoped values hang on the gap, and the coefficient above all on the assumption that electrons and holes have the same relaxation time. At 900 K they hold only for a perfect crystal, since a real one's defects can outnumber so few carriers. At 300 and 600 K so few carriers cross the gap that they aren't given.", "The values without an axis are for grains of all orientations side by side. It can conduct under 5% as well along a as it does at best, so the coefficient there is of little use.", "The highest power factor is sought among the dopings of 10¹⁷ to 10²¹ per cm³ that give the coefficient the carriers' own sign, and leave the Fermi level within 0.5 eV of the gap. At 300 K its coefficient is under 100 μV/K in size, so the carriers' own conduction of heat would leave a poor thermoelectric."]}, "run_times": {"this_property": ["r²SCAN single point (18 atoms, 3×3×3 k-mesh): 12 s on 4 vCPUs (AMD EPYC).", "r²SCAN single point (18 atoms, 90 k-points): 14 s on 16 vCPUs (AMD EPYC).", "r²SCAN single point with band energies, 2 runs (18 atoms, 3×3×3 k-mesh): 9 s (bands at 47 k-points) and 15 s (bands at 37 k-points) on 16 vCPUs (AMD EPYC).", "r²SCAN single point with band energies (18 atoms, 3×3×3 k-mesh, bands at 15 k-points): 23 s on 4 vCPUs (AMD EPYC).", "r²SCAN+SOC single point with band energies, 11 runs (18 atoms, 3×3×3 k-mesh): from 15 s (bands at 4 k-points) to 4.2 min (bands at 94 k-points) on 16 vCPUs, summing to 17 min.", "Gaussian-process model of a hybrid's correction to the bands, 3 runs: 3 to 4 s each on 4 vCPUs (AMD EPYC), summing to 10 s.", "HSE06+SOC single point with band energies, 2 runs (18 atoms, 6 k-points, light settings): 3.2 min (bands at 12 k-points) and 5.1 min (bands at 18 k-points) on 32 vCPUs (AMD EPYC).", "BoltzTraP2, band interpolation and Boltzmann transport, 3 runs (18 atoms, 21 bands): from 16 s to 25 s (both of those: 611 irreducible k-points) on 4 vCPUs (AMD EPYC), summing to 63 s.", "BoltzTraP2, band interpolation and search for valleys (18 atoms, 21 bands, 240 irreducible k-points): 4 s on 4 vCPUs (AMD EPYC).", "Together these used 9.1 vCPU-hours."]}}